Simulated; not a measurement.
{"formula": "La2MgVO6", "space_group": "R-3", "property": "surface energy and band edges", "of": {"face": "(0 0 0 1)", "terminations": ["Mg, with LaO3 at 1.13 Å beneath it as cut", "LaO3, with V at 1.08 Å beneath it as cut"]}, "method": {"name": "r²SCAN+U (U = 1 eV on V) on a slab, with HSE06 for the band edges that are marked so", "program": "dft", "known_error": "Magnets with a gap are untested, and on ten faces of other crystals ionisation energies were on average 0.8 eV too low in r²SCAN and 0.4 eV off in HSE06, and up to 1.7 and 1.1 too low. No slab in those tests had a U."}, "notes": ["The slab was started in the crystal's magnetic order, and no other was tried at the face.", "The band edges are the crystal's own, and leave out the face's states in the gap, which either side may hold.", "The moments are sizes, for each element's outermost atoms, however deep those lie. Each is within a sphere whose radius is about 0.4 of its atom's shortest bond, so a change in that bond at the face changes the value by that alone.", "The cut breaks 22.3 La–O (2.76 Å) and 11.1 Mg–O (2.05 Å) bonds per nm², for the two new faces together.", "The slab's two sides differ, so its energy and stress are their means, and any pair of numbers is in the order of the terminations.", "The slab is bare and stoichiometric. A learned potential (PET-OMat) chose its cut and starting positions, from which r²SCAN+U relaxed it, with its middle held. A reconstruction may have been missed.", "The remaining notes are on the crystal's structure and ground state.", "r²SCAN+U can choose the wrong magnetic order, or give one to a crystal that really has none.", "A U can give moments to a compound with one d electron that really has none, as it does the metal SrVO₃, and VO₂, whose ions really pair."], "caution": "Some of these results are doubtful; see the notes after them.", "values": {"mean_surface_energy_J_per_m2": 1.53, "ionisation_energy_eV": [2.37, 3.72], "electron_affinity_eV": [1.18, 2.53], "ionisation_energy_hse06_eV": [3.1, 4.7], "electron_affinity_hse06_eV": [0.3, 1.91], "filled_surface_states_above_valence_top_eV": 0.63, "mean_tensile_surface_stress_averaged_over_directions_N_per_m": -0.7, "outer_atoms_move_out_from_slab_middle_A": [{"Mg": -0.2}, {"O": -0.06, "La": -0.28}], "moment_within_spheres_of_topmost_atoms_μB": [{"V": 1.47}, {"V": 0.0}], "their_moment_within_spheres_in_the_crystal_μB": [{"V": 0.79}, {"V": 0.79}]}, "structure": {"cell": {"a": 5.574, "c": 13.274}, "sites": [["La", "6c", 0, 0, 0.2503], ["Mg", "3a", 0, 0, 0], ["V", "3b", 0, 0, 0.5], ["O", "18f", 0.01, 0.4384, 0.2475]], "relaxed_in": "r²SCAN+U (U = 1 eV on V)", "starting_structure": "a calculated one from the Materials Project", "slab": {"atoms": 50, "thickness_A": 22.1, "surface_cell": {"a": 5.57, "b": 5.57, "gamma": 120.0}}}, "ground_state": {"method": "r²SCAN+U", "program": "dft", "energy_above_hull_meV_per_atom": 0, "magnetic_order": "ferromagnetic"}, "notes_on_the_results": {"notes": ["Those differ slightly, which adds to the error of any difference between the runs, and can by itself fail a check.", "In HSE06 the crystal and the slab may have their open shells in different states, so its band edges are less sure.", "In the slab's middle, the orbitals that have a U started from the crystal's own filling. Near its faces they went on from a thinner slab's, which had started from that too. The free atoms were slightly shaken. Some or all of the outer V ions ended in another filling than the crystal's. The outer ions' other fillings weren't searched, and one may lie lower.", "Another cut of this face gives 1.43 J/m²."]}, "run_times": {"this_property": ["The learned potential PET-OMat, first guess at the structure, which DFT may not use (10 atoms): 7 s on 4 vCPUs (AMD EPYC).", "The learned potential PET-OMat, screening and relaxations of candidate slabs, 3 runs (at most 96 atoms): from 78 s (1 face) to 3.2 min (13 faces) on 16 vCPUs, summing to 5.8 min.", "r²SCAN+U relaxation in a fixed cell, 12 runs (spin-polarised): from 12 s (10 atoms, 108 k-points, 5 steps) to 19 min (100 atoms, 12 k-points, cell with vacuum, 7 steps) on 16 vCPUs, summing to 38 min.", "r²SCAN+U single point, 4 runs (10 atoms, spin-polarised): from 28 s (108 k-points) to 53 s (288 k-points) on 4 vCPUs (Intel Xeon), summing to 2.3 min.", "r²SCAN+U single point, 13 runs (spin-polarised): from 18 s (30 atoms, 9 k-points, cell with vacuum) to 13 min (100 atoms, 18 k-points, cell with vacuum) on 16 vCPUs, summing to 28 min.", "r²SCAN+U single point with band energies, 3 runs (spin-polarised, cell with vacuum): from 1.9 min (50 atoms, 36 k-points, bands at 38 k-points) to 9.1 min (100 atoms, 18 k-points, bands at 22 k-points) on 16 vCPUs, summing to 19 min.", "r²SCAN+U single point with band energies (10 atoms, 4×4×4 k-mesh, bands at 1 k-point, spin-polarised): 13 s on 4 vCPUs (Intel Xeon).", "HSE06 single point with band energies (10 atoms, 4×4×4 k-mesh, bands at 2 k-points, spin-polarised): 19 s on 16 vCPUs (AMD EPYC).", "HSE06 single point, 3 runs (spin-polarised, cell with vacuum): from 20 min (30 atoms, 9 k-points) to 3.4 h (60 atoms, 6 k-points) on 16 vCPUs, summing to 4.3 h.", "r²SCAN+U relaxation in a fixed cell, with its SCF unconverged (30 atoms, 9 k-points, spin-polarised, cell with vacuum): 3.3 min on 16 vCPUs (Intel Xeon).", "r²SCAN+U relaxation in a fixed cell (30 atoms, 9 k-points, spin-polarised, cell with vacuum, 16 steps): 58 min on 16 vCPUs (Intel Xeon).", "Together these used 110 vCPU-hours.", "These runs were for 4 cuts of its faces together."]}}